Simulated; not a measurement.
{"formula": "WB2", "space_group": "P6_3/mmc", "property": "the elastic constants, and the bulk, shear and Young's moduli", "method": {"name": "small strains, starting from the crystal as relaxed in vdW-DF3-opt2", "program": "VASP 6.6.1", "run_in": "vdW-DF3-opt2", "as_run": ["VASP strained the relaxed crystal, in vdW-DF3-opt2."], "in_general": "The cell is strained slightly along each independent direction, its atoms are relaxed, and the elastic constants are read from the stresses, in the ground state's own method and magnetic order. The moduli are Hill's means for a dense polycrystal at 0 K. They say how a perfect crystal gives at first, and nothing of when it yields or breaks. Our DFT code, VASP or ABINIT gives the forces and stresses, and our own scripts fit the constants to them. Outside our DFT code they also relax the atoms, and they correct VASP's stress for its cutoff.", "caveats": ["This compound was long called W₂B₅, but is now known to be W₂B₄."]}, "notes": ["VASP strained the relaxed crystal, in vdW-DF3-opt2."], "structure": {"cell": {"a": 3.007, "c": 14.036}, "sites": [["W", "4f", "1/3", "2/3", 0.6349], ["B", "2b", 0, 0, 0.25], ["B", "2c", "1/3", "2/3", 0.25], ["B", "4f", "1/3", "2/3", 0.0231]], "relaxed_in": "vdW-DF3-opt2", "starting_structure": "a calculated one from the Materials Project"}, "values": {"bulk_modulus_in_GPa": 328, "shear_modulus_in_GPa": 224, "Young's_modulus_in_GPa": 547}, "notes_on_the_results": {"notes": ["Elastic constants in GPa (atoms relaxed under strains of about 2%, x along a and y in the plane of a and b): C₁₁ = 600, C₁₂ = 150, C₁₃ = 196, C₃₃ = 686, C₄₄ = 223.", "A polycrystal, by Hill's mean: bulk modulus 328 GPa, shear modulus 224 GPa, Young's modulus 547 GPa, Poisson's ratio 0.22."]}, "run_times": {"this_calculation": ["The learned potential PET-OMat, finite-difference Hessian to precondition DFT's relaxation, 4 runs (12 atoms): 10 to 12 s each on 4 vCPUs (Intel Xeon), summing to 44 s.", "VASP, vdW-DF3-opt2 relaxation in a fixed cell for the elastic constants, 4 runs (12 atoms, 1,444 k-points, 3 steps): 2.9 to 13 min each on 16 vCPUs, summing to 31 min.", "Together these used 8.3 vCPU-hours."]}}